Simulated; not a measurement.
{"defect": "a dangling bond on Si, backed by two Si and one O", "passivant": "Cl", "place": "0.6 Å into the Si from interface 1, the upper (001) face of Si under Al₂O₃", "stack": "Al₂O₃ on Si(001)", "series": ["one dangling bond's passivants (at H114, a dangling bond on Si, backed by two Si and one O) in a stack of Al₂O₃ on Si(001), by the passivant", "Cl on the dangling bonds in a stack of Al₂O₃ on Si(001)"], "model": "The clean cell has 255 atoms and is 10.9 × 10.9 Å in the plane. It repeats 17 Å of Si and 15 Å of amorphous Al₂O₃, with no vacuum. The cell is a periodic stack of 17 Å of Si(001), at its own r²SCAN lattice in the plane, and 15 Å of amorphous Al₂O₃, of about 3.2 g/cm³. The channel's two faces have 24 Si–O and 4 Si–H bonds, and 2 Si–Si between their own atoms. The film has just enough oxygen to close every shell. The learned potentials NEP89 and PET-MAD melted the film and cooled it over about 110 ps, with restraints that kept the faces' chosen bonds, the layers and a small dipole, and kept it from crystallising. It was chosen from several such quenches for a clean gap and a weak field in the channel, in r²SCAN. r²SCAN made and undid 12 defects in it, to let it settle, and relaxed its atoms and its period. A real interface has many local structures, and this is only one model. The disorder of so small a cell leaves a built-in field of about 0.7 V/nm in the film, in HSE06, which shifts its levels with depth.", "method": "Plane-wave PAW DFT in our DFT code, with waves that fade out about a cutoff of 510 eV and end at 561, the one k-point (¼, ¼, ¼) and 0.01 eV of Gaussian smearing. The meta-GGA r²SCAN and the screened hybrid HSE06 each relaxed all the atoms, at a fixed lattice. The learned potential PET-MAD, which knows no charge, relaxed 12 starts of the bare defect and 40 with the passivant, and proposed their forms. Rough neutral single points, and then the relaxed states' orbitals, suggested which charges could be stable with the Fermi level between about -1.6 and 2.7 eV on HSE06's scale below. No charge past ±4 was tried, nor past ±2 in a cell that differs from the clean one only by an O atom or an added H. r²SCAN relaxed the likeliest forms, and any that were built by rule, with the charge +1, 0 or −1 when bare and 0 with the passivant. In each charge that the passivated one held, it also relaxed any new form among the lowest two that another learned potential found from those forms and 32 or more distortions. For the passivated defect that search had two rounds, whose starts and forms are counted together, repeats included. The second had more and other distortions, and handed up to twice as many forms to r²SCAN. HSE06 relaxed the lowest of them, and further starts. Each charge's lowest state was then solved again with a free spin and a search for lower electronic states. A charge counts only if it stays at the defect, and its periodic images are removed by this study's own solution of Komsa and Pasquarello's model for layered dielectrics. The single points are only of the charges that HSE06 holds. So small a cell can't show a shallow level. A layer's band edges are calculated apart, in the same functional on a k-mesh, and lined up by the potential at its inner atoms. They are the bulk material's, and lack a thin layer's confinement, though a monolayer's are those of the lone sheet. A crystal's have r²SCAN's shift from spin–orbit coupling, which nothing else has, and a glass's lie in the tails of its bands. No energy has vibrations or temperature.", "known_errors": "Against 10 measured activation energies of H₂'s reaction with dangling bonds and of the H's loss, with zero-point terms, HSE06 was 0.35 eV off on average (16% of their size). That missed our marks, but beat predicting no change between like cases. The others' mean misses were: HISS 0.36 eV (17%), r²SCAN 0.39 eV (18%). At the Si and Ge of a channel, its barriers counted from H₂ in the gas were on average 0.33 eV too low (21%), and its energies to free an H atom 0.48 eV too high (18%). Some of the measured barriers count from H₂ dissolved in the oxide, which could move that first error by 0.1 eV (6%) either way. Those are all in Si, SiGe, SiC or SiO₂, and no other material's, passivant's or step's energy was checked. r²SCAN's anharmonic X–H stretches were on average 2.6% from 12 measured ones, some of them on free surfaces. That failed our check, as it did no better between like cases than predicting no change. Against 10 measured levels of dangling bonds at Si and SiC under SiO₂, HSE06 was 0.58 eV off on average (28% of the gap). That failed our check, as it did no better between like cases than predicting no change. On Si its +1/0 levels were on average 0.31 eV too low (28%), and its 0/−1 levels 0.13 eV too high (12%). On SiC those of a C adatom over a second-layer C, which may not be the measured centre, were 2.01 eV too high (62%). Against 46 measured levels of main-group defects in bulk crystals, placed in the middle of such stacks' channels, HSE06 gave a value for 43, and was 0.13 eV off on average (7% of the gap). That missed our marks, but beat predicting no change between like cases. Against 24 measured levels of transition metals placed likewise, HSE06 was 0.18 eV off on average (13% of the gap). That passed our check. Against 9 measured levels in insulators, which are less surely assigned, HSE06 gave a value for 7, and was 0.54 eV off on average (8% of the insulator's calculated gap), mostly too low. That missed our marks, but beat predicting no change between like cases. Against 36 measured valence offsets at insulators, HSE06 was 0.73 eV off on average (36% of their size), mostly too low. That missed our marks, but beat predicting no change between like cases. HSE06's isotropic hyperfine couplings were a median of 22% from 9 measured ones. That missed our marks, but beat predicting no change between like cases. This stack's HSE06 barrier for holes from Si into amorphous Al₂O₃, as a mean over its interfaces, is 0.44 eV (14%) under the median of 4 laboratories' measurements, which span 0.8 eV. This stack's HSE06 barrier for electrons from the valence edge of Si into amorphous Al₂O₃, as a mean over its interfaces, is 0.74 eV (22%) under the median of 2 laboratories' measurements. A 4×4 k-mesh moved r²SCAN's formation energies of seven defects by up to 0.03 eV (about 1%) in a stack on Si that is 12 Å wide, and a Si vacancy's by 0.18 eV (about 5%) in one of 11 Å. The search for forms had one round unless the method says two, and it can miss a lower one, above all in a glass. After one round, a harder search put some charge over 0.1 eV lower in r²SCAN in 18 of 70 random defects, by 0.55 eV on average (19% of those formation energies) and up to 1.3. After two, a third round did so in 8 of 50 others, by 0.47 eV on average (23% of those formation energies) and up to 1.0. A state with fewer than two unpaired electrons had our DFT code's light search for lower electronic states, and its standard one lowered none of 180 such states. In 139 defects, VASP's r²SCAN levels on the same structures differed by 0.02 eV on average (0.8% of the first layer's HSE06 gap). In 73 cases drawn at random, a wider search from another seed found a passivated form over 0.1 eV lower in r²SCAN for 21, by up to 3.44 eV (74% of its binding energy). In 69 cases, VASP's r²SCAN binding energy on the same structures differed by 0.03 eV on average (0.5%).", "notes": ["The stack was built round an H atom at this site, so a larger passivant may have less room than one that was there as the insulator grew.", "In each charge the search preferred forms in which the passivant stays as a cap on that atom. One with other bonds can be lower.", "With the passivant: No other charge was run, as no form had an orbital at the defect that could take one in that range. This cell can't show a shallow level."], "conventions": "Edges, levels and orbitals count from each functional's own valence edge of Si, where that layer comes nearest to the bare defect. A built-in field makes that edge vary with depth, which moves any energy that changes the charge. A binding energy is what it takes to remove the passivant, and a reaction energy is negative where passivation gives energy off. An energy at an edge or at mid-gap has the Fermi level there in Si, and each defect in its lowest held charge. Atoms keep their numbers in the clean stack, added ones follow those, and z runs across the layers. Each near atom is at its periodic image nearest the defect, so a bond may cross the cell's edge. An IAO charge is an atom's charge in our DFT code's intrinsic atomic orbitals.", "band_edges_eV": {"HSE06": {"Si": {"valence": 0.0, "conduction": 1.13}, "amorphous Al₂O₃": {"valence": -2.19, "conduction": 3.25}}, "HISS": {"Si": {"valence": 0.0, "conduction": 1.41}, "amorphous Al₂O₃": {"valence": -2.62, "conduction": 3.89}}, "TASK": {"Si": {"valence": 0.0, "conduction": 1.0}, "amorphous Al₂O₃": {"valence": -1.85, "conduction": 4.27}}, "r²SCAN": {"Si": {"valence": 0.0, "conduction": 0.76}, "amorphous Al₂O₃": {"valence": -1.59, "conduction": 2.78}}, "G₀W₀ from HSE06, in the bulk crystal, on HSE06's scale, with no like correction to the defect's levels": {"known_error": "G₀W₀'s edges aren't shown to be better than the hybrids'. It has no vertex terms or vibrations, its gap of Si is 1.41 eV, or 26% over the 1.12 measured at room temperature, and a start from r²SCAN made seven crystals' gaps 6 to 15% narrower.", "Si": {"valence": -0.55, "conduction": 0.86}}}, "binding_energy_eV": {"against a free Cl atom": {"with both in charge 0": {"HSE06": 3.47, "HISS": 3.53, "r²SCAN": 3.6}, "at the valence edge": {"HSE06": 2.89, "HISS": 2.86, "r²SCAN": 3.27}, "at mid-gap": {"HSE06": 3.45, "HISS": 3.53, "r²SCAN": 3.6}, "at the conduction edge": {"HSE06": 3.28, "HISS": 3.4, "r²SCAN": 3.51}}}, "reaction_energy_at_mid-gap_eV": {"exchanging atoms with Cl₂ molecules": {"HSE06": -2.15, "HISS": -2.32, "r²SCAN": -2.31}, "from HCl, giving off 1/2 H₂": {"HSE06": -1.17, "HISS": -1.3, "r²SCAN": -1.34}}, "effect on the gap of Si": {"bare, it has a deep level in the gap; with the passivant, it is neutral across the gap": ["HSE06", "HISS", "r²SCAN"]}, "lowest_held_charges_as_the_Fermi_level_rises_through_that_gap": {"bare": {"HSE06": ["+1", "0", "−1"], "HISS": ["+1", "0", "−1"], "TASK": ["+1", "0", "−1"], "r²SCAN": ["+1", "0", "−1"]}, "passivated": {"HSE06": ["0"], "HISS": ["0"], "r²SCAN": ["0"]}}, "charge_transition_levels_eV": {"bare": {"+1/0": {"HSE06": 0.58, "HISS": 0.67, "TASK": 0.53, "r²SCAN": 0.33}, "0/−1": {"HSE06": 0.94, "HISS": 1.29, "TASK": 0.56, "r²SCAN": 0.66}}, "passivated": "No deep level was found."}, "agreement_of_the_functionals": {"spread_of_the_binding_energy_at_mid-gap": "0.15 eV, or 4% of HSE06's binding energy", "all_give_the_reaction_with_the_elements_one_sign": true, "all_give_one_effect_on_the_gap": true}, "bare_at_mid-gap_in_HSE06": [{"charge": "+1", "net_spin_moment_mu_B": 0, "atoms": [{"atom": "Si103", "bonds_angstrom": {"O106": 1.695, "O233": 1.805, "Si93": 2.407, "Si92": 2.445}, "bond_angles_degrees": [92.5, 100.1, 105.0, 108.9, 121.3, 126.6], "iao_charge": 0.97, "iao_charge_in_the_clean_stack": 0.66}, {"atom": "Al132", "bonds_angstrom": {"O164": 1.836, "O236": 1.847, "O198": 1.865, "O178": 1.933, "O186": 1.943}, "iao_charge": 1.31, "iao_charge_in_the_clean_stack": 1.29}, {"atom": "O201", "bonds_angstrom": {"Al254": 1.753, "Al148": 1.847}, "bond_angles_degrees": [99.2], "iao_charge": -0.89, "iao_charge_in_the_clean_stack": -0.88}], "new_bonds_angstrom": {"Si103–O233": 1.81, "O106–Al170": 2.11}, "broken_bonds_angstrom": {"Al132–O201": 2.49}, "largest_move_of_a_host_atom_angstrom": {"within 5 Å": 1.08, "beyond": 0.35}, "included_correction_for_periodic_images_eV": 0.05}], "passivated_in_HSE06": [{"charge": "0", "net_spin_moment_mu_B": 0, "atoms": [{"atom": "Cl256", "bonds_angstrom": {"Si103": 2.089}, "iao_charge": -0.25}, {"atom": "Si103", "bonds_angstrom": {"O106": 1.655, "Cl256": 2.089, "Si93": 2.305, "Si92": 2.307}, "bond_angles_degrees": [92.5, 101.3, 108.6, 114.9, 118.8, 119.7], "iao_charge": 0.83, "iao_charge_in_the_clean_stack": 0.66}], "new_bonds_angstrom": {"Si103–Cl256": 2.09}, "largest_move_of_a_host_atom_angstrom": {"within 5 Å": 0.23, "beyond": 0.1}, "included_correction_for_periodic_images_eV": 0.0, "near_atoms_angstrom": {"Si103": [0.74, 0.53, -0.52], "Cl256": [-0.74, -0.53, 0.52], "O106": [1.78, 1.48, 0.34], "Si92": [-0.82, 1.68, -1.77], "Si93": [1.93, -1.19, -1.48], "O233": [0.48, -0.69, 3.01], "Al170": [1.3, 0.79, 3.18], "O225": [0.44, 2.22, 2.73], "Si100": [-2.28, 2.79, -0.34], "O111": [-1.37, 3.33, 0.87], "O105": [-3.41, 1.69, 0.16], "O238": [-2.52, -0.75, 2.83], "Si104": [2.94, 2.69, 0.1], "Al219": [-1.05, -0.95, 3.72], "Si89": [-3.53, -1.16, -1.58], "Si98": [-2.82, -3.06, -0.37], "Si87": [0.57, 3.12, -2.9], "O109": [-2.82, -3.0, 1.3], "Si88": [3.34, 0.22, -2.75]}}], "run_times": ["r²SCAN relaxation in our DFT code, 16 runs (254 to 255 atoms): 63 to 466 s each on 16 vCPUs (AMD EPYC, Intel Xeon).", "search of the defect's forms with the learned potential PET-MAD, 3 runs (254 to 255 atoms): 178 to 391 s each on 16 vCPUs (AMD EPYC, Intel Xeon).", "r²SCAN single point with a search for lower states in our DFT code, 5 runs (254 to 255 atoms): 108 to 407 s each on 16 vCPUs (AMD EPYC, Intel Xeon).", "r²SCAN rough single points on the proposed forms in our DFT code, 3 runs (254 to 255 atoms): 65 to 84 s each on 16 vCPUs (AMD EPYC).", "HSE06 relaxation in our DFT code (255 atoms): 289 s on 16 vCPUs (AMD EPYC).", "HSE06 single point with a search for lower states in our DFT code (255 atoms): 433 s on 32 vCPUs (AMD EPYC).", "HSE06 relaxation in our DFT code, 4 runs (254 atoms): 14 to 25 s each on one H200.", "HSE06 single point with a search for lower states in our DFT code, 3 runs (254 atoms): 30 to 33 s each on one H200.", "HISS single point with a search for lower states in our DFT code, 3 runs (254 atoms): 49 to 76 s each on one H200.", "HISS single point with a search for lower states in our DFT code (255 atoms): 512 s on 32 vCPUs (AMD EPYC).", "TASK single point with a search for lower states in our DFT code, 4 runs (254 to 255 atoms): 87 to 258 s each on 16 vCPUs (AMD EPYC, Intel Xeon).", "relaxations with a learned potential, and not DFT, 2 runs (255 atoms): 5 to 12 s each on one shared H100.", "HSE06 relaxation in our DFT code (255 atoms): 17 s on one H100.", "HSE06 single point with a search for lower states in our DFT code (255 atoms): 32 s on one H100.", "HISS single point with a search for lower states in our DFT code (255 atoms): 48 s on one H100."]}